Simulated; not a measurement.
{"defect": "a dangling bond on O, backed by one Si", "passivant": "OH", "place": "3.8 Å into the amorphous SiO₂ from interface 2, Si(001) under SiO₂", "stack": "SiO₂ on Si(001) (model 2)", "series": ["one dangling bond's passivants (at H143, a dangling bond on O, backed by one Si) in a stack of SiO₂ on Si(001) (model 2), by the passivant", "OH on the dangling bonds in a stack of SiO₂ on Si(001) (model 2)"], "model": "The clean cell has 257 atoms and is 12.2 × 12.2 Å in the plane. It repeats 18 Å of Si and 12 Å of amorphous SiO₂, with no vacuum. In the plane the Si has r²SCAN's lattice constant (a = 5.444 Å). The film is one small, fully bonded network of about 2.2 g/cm³, which stands in for the glass. The channel's atoms with one, two and three bonds to O number 5, 4 and 3 at interface 1, and 3, 4 and 5 at interface 2. The cell is one of 48 networks that were annealed by switching bonds under a model of springs, with six H atoms on chosen sorts of site. The learned potential PET-MAD relaxed the lowest, and r²SCAN chose among eight for a low energy, a clean gap, a small field in the channel and a usual density. The cell was aged until 47 anneals and pushes with PET-MAD proposed nothing that r²SCAN put 0.01 eV lower. r²SCAN then relaxed its atoms and its period. A real interface has many local structures, and this is only one.", "method": "Plane-wave PAW DFT in our DFT code, with waves that fade out about a cutoff of 510 eV and end at 561, the one k-point (¼, ¼, ¼) and 0.01 eV of Gaussian smearing. The meta-GGA r²SCAN and the screened hybrid HSE06 each relaxed all the atoms, at a fixed lattice. The learned potential PET-MAD, which knows no charge, relaxed 11 starts of the bare defect and 48 with the passivant, and proposed their forms. Rough neutral single points, and then the relaxed states' orbitals, suggested which charges could be stable with the Fermi level between about -1.6 and 2.7 eV on HSE06's scale below. No charge past ±4 was tried, nor past ±2 in a cell that differs from the clean one only by an O atom or an added H. r²SCAN relaxed the likeliest forms, and any that were built by rule, with the charge +1, 0 or −1 when bare and 0 with the passivant. In each charge that the passivated one held, it also relaxed any new form among the lowest two that another learned potential found from those forms and 32 or more distortions. For the passivated defect that search had two rounds, whose starts and forms are counted together, repeats included. The second had more and other distortions, and handed up to twice as many forms to r²SCAN. HSE06 relaxed the lowest of them, and further starts. Each charge's lowest state was then solved again with a free spin and a search for lower electronic states. A charge counts only if it stays at the defect, and its periodic images are removed by this study's own solution of Komsa and Pasquarello's model for layered dielectrics. The single points are only of the charges that HSE06 holds. So small a cell can't show a shallow level. A layer's band edges are calculated apart, in the same functional on a k-mesh, and lined up by the potential at its inner atoms. They are the bulk material's, and lack a thin layer's confinement, though a monolayer's are those of the lone sheet. A crystal's have r²SCAN's shift from spin–orbit coupling, which nothing else has, and a glass's lie in the tails of its bands. No energy has vibrations or temperature.", "known_errors": "Against 10 measured activation energies of H₂'s reaction with dangling bonds and of the H's loss, with zero-point terms, HSE06 was 0.35 eV off on average (16% of their size). That missed our marks, but beat predicting no change between like cases. The others' mean misses were: HISS 0.36 eV (17%), r²SCAN 0.39 eV (18%). At the Si and Ge of a channel, its barriers counted from H₂ in the gas were on average 0.33 eV too low (21%), and its energies to free an H atom 0.48 eV too high (18%). Some of the measured barriers count from H₂ dissolved in the oxide, which could move that first error by 0.1 eV (6%) either way. Those are all in Si, SiGe, SiC or SiO₂, and no other material's, passivant's or step's energy was checked. r²SCAN's anharmonic X–H stretches were on average 2.6% from 12 measured ones, some of them on free surfaces. That failed our check, as it did no better between like cases than predicting no change. Against 10 measured levels of dangling bonds at Si and SiC under SiO₂, HSE06 was 0.58 eV off on average (28% of the gap). That failed our check, as it did no better between like cases than predicting no change. On Si its +1/0 levels were on average 0.31 eV too low (28%), and its 0/−1 levels 0.13 eV too high (12%). On SiC those of a C adatom over a second-layer C, which may not be the measured centre, were 2.01 eV too high (62%). Against 46 measured levels of main-group defects in bulk crystals, placed in the middle of such stacks' channels, HSE06 gave a value for 43, and was 0.13 eV off on average (7% of the gap). That missed our marks, but beat predicting no change between like cases. Against 24 measured levels of transition metals placed likewise, HSE06 was 0.18 eV off on average (13% of the gap). That passed our check. Against 9 measured levels in insulators, which are less surely assigned, HSE06 gave a value for 7, and was 0.54 eV off on average (8% of the insulator's calculated gap), mostly too low. That missed our marks, but beat predicting no change between like cases. Against 36 measured valence offsets at insulators, HSE06 was 0.73 eV off on average (36% of their size), mostly too low. That missed our marks, but beat predicting no change between like cases. HSE06's isotropic hyperfine couplings were a median of 22% from 9 measured ones. That missed our marks, but beat predicting no change between like cases. This stack's HSE06 barrier for holes from Si into amorphous SiO₂, as a mean over its interfaces, is 0.73 eV (16%) under the median of 4 laboratories' measurements. This stack's HSE06 barrier for electrons from the valence edge of Si into amorphous SiO₂, as a mean over its interfaces, is 0.51 eV (12%) under the median of 2 laboratories' measurements. A 4×4 k-mesh moved r²SCAN's formation energies of seven defects by up to 0.03 eV (about 1%) in a stack on Si that is 12 Å wide, and a Si vacancy's by 0.18 eV (about 5%) in one of 11 Å. The search for forms had one round unless the method says two, and it can miss a lower one, above all in a glass. After one round, a harder search put some charge over 0.1 eV lower in r²SCAN in 18 of 70 random defects, by 0.55 eV on average (19% of those formation energies) and up to 1.3. After two, a third round did so in 8 of 50 others, by 0.47 eV on average (23% of those formation energies) and up to 1.0. A state with fewer than two unpaired electrons had our DFT code's light search for lower electronic states, and its standard one lowered none of 180 such states. In 139 defects, VASP's r²SCAN levels on the same structures differed by 0.02 eV on average (0.8% of the first layer's HSE06 gap). In 73 cases drawn at random, a wider search from another seed found a passivated form over 0.1 eV lower in r²SCAN for 21, by up to 3.44 eV (74% of its binding energy). In 69 cases, VASP's r²SCAN binding energy on the same structures differed by 0.03 eV on average (0.5%).", "notes": ["The stack was built round an H atom at this site, so a larger passivant may have less room than one that was there as the insulator grew.", "In each charge the search preferred forms in which the passivant stays as a cap on that atom. One with other bonds can be lower.", "Bare: In charge −1 the atoms ended in different forms in HSE06 and r²SCAN, so part of their difference is one of structure.", "Bare: The defect may have further levels in its own layer's wider gap, since a charge whose orbital lies in the bands of Si can't be kept on it here.", "Bare: In charge −1 it lies 2.6 Å into the amorphous SiO₂ from interface 2, Si(001) under SiO₂.", "Bare: At a level outside the gap of Si, one of the two charges would in time give its carrier to those bands. It stays at the defect here, since this thin cell's gap is wider or its own atoms hold it.", "With the passivant: No other charge was run, as no form had an orbital at the defect that could take one in that range. This cell can't show a shallow level.", "With the passivant: The defect may have further levels in its own layer's wider gap, since a charge whose orbital lies in the bands of Si can't be kept on it here."], "conventions": "Edges, levels and orbitals count from each functional's own valence edge of Si, where that layer comes nearest to the bare defect. A built-in field makes that edge vary with depth, which moves any energy that changes the charge. A binding energy is what it takes to remove the passivant, and a reaction energy is negative where passivation gives energy off. An energy at an edge or at mid-gap has the Fermi level there in Si, and each defect in its lowest held charge. Atoms keep their numbers in the clean stack, added ones follow those, and z runs across the layers. Each near atom is at its periodic image nearest the defect, so a bond may cross the cell's edge. An IAO charge is an atom's charge in our DFT code's intrinsic atomic orbitals.", "band_edges_eV": {"HSE06": {"Si": {"valence": 0.0, "conduction": 1.13}, "amorphous SiO₂": {"valence": -3.73, "conduction": 3.74}}, "HISS": {"Si": {"valence": 0.0, "conduction": 1.41}, "amorphous SiO₂": {"valence": -4.23, "conduction": 4.31}}, "TASK": {"Si": {"valence": 0.0, "conduction": 1.0}, "amorphous SiO₂": {"valence": -3.54, "conduction": 4.95}}, "r²SCAN": {"Si": {"valence": 0.0, "conduction": 0.76}, "amorphous SiO₂": {"valence": -3.14, "conduction": 3.22}}, "G₀W₀ from HSE06, in the bulk crystal, on HSE06's scale, with no like correction to the defect's levels": {"known_error": "G₀W₀'s edges aren't shown to be better than the hybrids'. It has no vertex terms or vibrations, its gap of Si is 1.41 eV, or 26% over the 1.12 measured at room temperature, and a start from r²SCAN made seven crystals' gaps 6 to 15% narrower.", "Si": {"valence": -0.55, "conduction": 0.86}}}, "binding_energy_eV": {"against a free OH radical": {"with both in charge 0": {"HSE06": 2.01, "HISS": 1.89}, "at the valence edge": {"HSE06": 1.63, "HISS": 1.81, "r²SCAN": 1.46}, "at mid-gap": {"HSE06": 1.06, "HISS": 1.11, "r²SCAN": 1.08}, "at the conduction edge": {"HSE06": 0.5, "HISS": 0.4, "r²SCAN": 0.7}}}, "reaction_energy_at_mid-gap_eV": {"exchanging atoms with O₂ molecules and H₂ molecules": {"HSE06": -0.67, "HISS": -0.88, "r²SCAN": -0.63}, "from H₂O, giving off 1/2 H₂": {"HSE06": 1.94, "HISS": 1.88, "r²SCAN": 1.86}}, "effect on the gap of Si": {"bare, it has the charge −1 across the gap, as a fixed charge or an ionised acceptor; with the passivant, it is neutral across the gap": ["HSE06", "HISS", "r²SCAN"]}, "lowest_held_charges_as_the_Fermi_level_rises_through_that_gap": {"bare": {"HSE06": ["−1"], "HISS": ["−1"], "TASK": ["−1"], "r²SCAN": ["−1"]}, "passivated": {"HSE06": ["0"], "HISS": ["0"], "r²SCAN": ["0"]}}, "charge_transition_levels_eV": {"bare": {"0/−1": {"HSE06": -0.39, "HISS": -0.08, "TASK": -0.49}}, "passivated": "No deep level was found."}, "agreement_of_the_functionals": {"spread_of_the_binding_energy_at_mid-gap": "0.05 eV, or 5% of HSE06's binding energy", "all_give_the_reaction_with_the_elements_one_sign": true, "all_give_one_effect_on_the_gap": true}, "bare_at_mid-gap_in_HSE06": [{"charge": "−1", "net_spin_moment_mu_B": 0, "atoms": [{"atom": "O142", "bonds_angstrom": {"Si160": 1.589, "Si124": 1.841}, "bond_angles_degrees": [90.1], "iao_charge": -0.98, "iao_charge_in_the_clean_stack": -0.86}], "new_bonds_angstrom": {"Si124–O142": 1.84}, "largest_move_of_a_host_atom_angstrom": {"within 5 Å": 1.1, "beyond": 0.27}, "localised_orbitals": [{"eV": -2.13, "spin": "both", "filling": 1.0, "share_on_the_near_atoms": 0.51, "largest_shares": {"O142": 0.27, "O249": 0.15}}], "included_correction_for_periodic_images_eV": 0.15}], "passivated_in_HSE06": [{"charge": "0", "net_spin_moment_mu_B": 0, "atoms": [{"atom": "O258", "bonds_angstrom": {"H259": 0.971, "O142": 1.428}, "bond_angles_degrees": [101.0], "iao_charge": -0.4}, {"atom": "H259", "bonds_angstrom": {"O258": 0.971}, "iao_charge": 0.4}, {"atom": "O142", "bonds_angstrom": {"O258": 1.428, "Si160": 1.647}, "bond_angles_degrees": [109.1], "iao_charge": -0.51, "iao_charge_in_the_clean_stack": -0.86}], "new_bonds_angstrom": {"O142–O258": 1.43, "O258–H259": 0.97}, "largest_move_of_a_host_atom_angstrom": {"within 5 Å": 0.59, "beyond": 0.1}, "localised_orbitals": [{"eV": -2.72, "spin": "both", "filling": 1.0, "share_on_the_near_atoms": 0.43, "largest_shares": {"O258": 0.22, "O142": 0.15}}], "included_correction_for_periodic_images_eV": 0.0, "near_atoms_angstrom": {"O258": [-0.01, -0.49, 0.18], "H259": [0.72, 0.07, 0.49], "O142": [-0.71, 0.42, -0.67], "Si160": [-2.18, 0.76, 0.01], "O188": [2.08, 0.71, 1.43], "O208": [-2.07, 1.46, 1.44], "O182": [1.9, 1.55, -1.65], "O228": [-1.46, -2.68, 0.19], "O249": [-3.05, -0.6, 0.19], "O241": [1.24, 2.91, 0.46], "O242": [2.08, -1.9, 1.65], "Si121": [1.19, 2.9, -1.16], "O192": [1.46, -0.64, -2.96], "O214": [-0.36, -2.48, -2.24], "Si124": [-2.63, -1.96, 1.02], "O184": [-2.68, 1.92, -1.01], "O180": [-0.33, 3.09, -1.58], "Si135": [2.44, -0.53, 2.44], "Si129": [2.32, 2.31, 1.48], "O199": [-2.22, -1.47, 2.51], "Si3": [-1.92, 3.29, -1.47]}}], "hydrogen's_vibrations_in_r²SCAN": {"charge": "0", "stretches_with_only_that_bond's_atoms_moving_per_cm": [{"bond": "O258–H259", "length_angstrom": 0.975, "with_H": {"harmonic": 3557, "anharmonic_fundamental": 3334}, "with_D": {"harmonic": 2590, "anharmonic_fundamental": 2471}}]}, "higher_forms_with_the_passivant": {"charge 0": {"r²SCAN": [{"eV_higher": 0.04, "net_spin_moment_mu_B": 0, "new_bonds_angstrom": {"O142–O258": 1.47, "O258–H259": 0.97}}, {"eV_higher": 0.13, "net_spin_moment_mu_B": 0, "new_bonds_angstrom": {"O142–O258": 1.47, "O258–H259": 0.97}}]}}, "run_times": ["r²SCAN relaxation in our DFT code, 7 runs (256 to 257 atoms): 65 to 281 s each on 16 vCPUs (AMD EPYC).", "search of the defect's forms with the learned potential PET-MAD, 3 runs (256 to 258 atoms): 221 to 429 s each on 16 vCPUs (AMD EPYC).", "r²SCAN single point with a search for lower states in our DFT code, 2 runs (256 to 257 atoms): 113 to 128 s each on 16 vCPUs (AMD EPYC).", "r²SCAN rough single points on the proposed forms in our DFT code, 5 runs (256 to 258 atoms): 30 to 132 s each on 16 vCPUs (AMD EPYC, AMD EPYC 9755, Intel Xeon 6975P-C).", "HSE06 relaxation in our DFT code, 6 runs (256 to 257 atoms): 14 to 74 s each on one H200.", "HSE06 single point with a search for lower states in our DFT code, 3 runs (256 to 257 atoms): 32 to 55 s each on one H200.", "HISS single point with a search for lower states in our DFT code, 2 runs (256 to 258 atoms): 52 to 108 s each on one H100.", "HISS single point with a search for lower states in our DFT code, 2 runs (256 to 257 atoms): 46 to 52 s each on one H200.", "TASK single point with a search for lower states in our DFT code, 3 runs (256 to 257 atoms): 115 to 350 s each on 16 vCPUs (AMD EPYC).", "r²SCAN relaxation in our DFT code, 8 runs (258 atoms): 11 to 15 s each on one H100.", "relaxations with a learned potential, and not DFT, 2 runs (258 atoms): 8 to 16 s each on one shared H100.", "r²SCAN single point with a search for lower states in our DFT code, 2 runs (258 atoms): 11 s each on one H100.", "HSE06 relaxation in our DFT code (258 atoms): 17 s on one H100.", "HSE06 single point with a search for lower states in our DFT code (258 atoms): 35 s on one H100.", "r²SCAN displacements of hydrogen in our DFT code (258 atoms): 422 s on 16 vCPUs (Intel Xeon 6975P-C)."]}